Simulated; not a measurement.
{"formula": "Mg3HfTi2N6", "space_group": "C2/m", "property": "Seebeck coefficient against doping and temperature", "of": {"carriers": "electrons"}, "method": {"name": "Boltzmann equation at a constant relaxation time, on r²SCAN's bands with spin–orbit coupling", "program": "The DFT code and BoltzTraP2 26.3.1", "known_error": "In our tests on 18 doped crystals with gaps under 1 eV in r²SCAN, it missed 76 measured coefficients by 24 μV/K in the median, and nine in ten by under 100."}, "notes": ["BoltzTraP2 interpolated the bands from 608 k-points that symmetry leaves distinct, and misses further points near the edges by about 3 meV.", "Each mass is that of one parabolic band with as many electrons and the same conductivity or Seebeck coefficient. Those are of the electrons alone, and count the undoped crystal's own among them.", "The values without an axis are for grains of all orientations side by side. In so low a symmetry the axes are the conductivity's principal ones, which are found anew at each doping and temperature.", "While one sign of carrier conducts, the coefficient depends on how the relaxation time changes with energy, and not on its length. The second set of values has scattering in proportion to the density of states, which in doped crystals missed measurements by more, nearly always falling short, and sometimes had the wrong sign.", "The highest power factor is sought among the dopings of 10¹⁷ to 10²¹ per cm³ that give the coefficient the carriers' own sign, and leave the Fermi level within 0.5 eV of the gap.", "Doping only moves the Fermi level in the static crystal's bands, which is crude at 10²¹ per cm³. Phonon drag and polarons are left out, and whether the crystal can be so doped or so heated isn't calculated."], "caution": "Some of these results are doubtful; see the notes after them.", "structure": {"cell": {"a": 5.317, "b": 9.214, "c": 5.332, "beta": 109.37}, "sites": [["Mg", "2a", 0, 0, 0], ["Mg", "4g", 0, 0.3308, 0], ["Hf", "2d", 0, 0.5, 0.5], ["Ti", "4h", 0, 0.1667, 0.5], ["N", "4i", 0.2351, 0, 0.7334], ["N", "8j", 0.2484, 0.3287, 0.7314]], "relaxed_in": "r²SCAN", "starting_structure": "a calculated one from the Alexandria database"}, "values": {"net_doping_per_cm3": [1e+18, 1e+19, 1e+20, 1e+21], "seebeck_coefficient_microvolt_per_K": {"300 K": [-513, -319, -145, -40], "600 K": [-612, -415, -225, -77], "900 K": [-393, -464, -276, -108]}, "seebeck_coefficient_with_scattering_by_density_of_states_microvolt_per_K": {"300 K": [-424, -237, -97, -19], "600 K": [-542, -346, -166, -39], "900 K": [-372, -400, -215, -60]}, "seebeck_coefficient_by_axis_microvolt_per_K": {"best conducting": {"300 K": [-502, -309, -140, -43], "600 K": [-604, -408, -219, -81], "900 K": [-365, -457, -270, -113]}, "second": {"300 K": [-508, -315, -146, -36], "600 K": [-615, -418, -229, -72], "900 K": [-373, -468, -281, -104]}, "third": {"300 K": [-537, -339, -149, -41], "600 K": [-618, -420, -228, -77], "900 K": [-460, -467, -277, -106]}}, "conductivity_over_relaxation_time_1e18_per_ohm_m_s": {"300 K": [0.059, 0.59, 5.7, 48], "600 K": [0.055, 0.55, 5.4, 46], "900 K": [0.089, 0.52, 5.0, 44]}, "conductivity_over_relaxation_time_by_axis_1e18_per_ohm_m_s": {"best conducting": {"300 K": [0.072, 0.71, 6.5, 53], "600 K": [0.062, 0.62, 6.0, 51], "900 K": [0.099, 0.56, 5.5, 49]}, "second": {"300 K": [0.063, 0.62, 6.0, 50], "600 K": [0.058, 0.58, 5.7, 48], "900 K": [0.097, 0.55, 5.4, 45]}, "third": {"300 K": [0.044, 0.45, 4.7, 40], "600 K": [0.046, 0.46, 4.5, 39], "900 K": [0.07, 0.43, 4.2, 37]}}, "undoped_seebeck_coefficient_microvolt_per_K": {"600 K": -139, "900 K": -108}, "undoped_seebeck_coefficient_with_scattering_by_density_of_states_microvolt_per_K": {"600 K": -97, "900 K": -140}, "undoped_seebeck_coefficient_by_axis_microvolt_per_K": {"best conducting": {"600 K": -72, "900 K": -68}, "second": {"600 K": -47, "900 K": -70}, "third": {"600 K": -421, "900 K": -230}}, "undoped_conductivity_over_relaxation_time_1e18_per_ohm_m_s": {"600 K": 0.0022, "900 K": 0.068}, "undoped_conductivity_over_relaxation_time_by_axis_1e18_per_ohm_m_s": {"best conducting": {"600 K": 0.0026, "900 K": 0.078}, "second": {"600 K": 0.0025, "900 K": 0.077}, "third": {"600 K": 0.0014, "900 K": 0.049}}, "undoped_carriers_of_each_sign_per_cm3": {"600 K": 2.3e+16, "900 K": 7.8e+17}, "fermi_level_above_the_conduction_band_bottom_eV": {"300 K": [-0.08, -0.02, 0.07, 0.27], "600 K": [-0.23, -0.11, 0.03, 0.26], "900 K": [-0.37, -0.22, -0.03, 0.24]}, "conductivity_mass_in_electron_masses": {"300 K": [0.47, 0.48, 0.49, 0.59], "600 K": [0.51, 0.51, 0.52, 0.61], "900 K": [0.55, 0.55, 0.56, 0.65]}, "seebeck_mass_in_electron_masses": {"300 K": [1.2, 1.2, 1.2, 1.3], "600 K": [1.3, 1.3, 1.3, 1.3], "900 K": [1.3, 1.3, 1.3, 1.3]}, "highest_power_factor_over_relaxation_time_1e10_W_per_m_K2_s": {"300 K": 12, "600 K": 33, "900 K": 55}, "doping_at_that_power_factor_per_cm3": {"300 K": 1e+20, "600 K": 3e+20, "900 K": 5e+20}, "seebeck_coefficient_at_that_power_factor_microvolt_per_K": {"300 K": -132, "600 K": -139, "900 K": -150}, "gap_of_these_bands_eV": 0.84}, "ground_state": {"method": "r²SCAN", "program": "dft", "energy_above_hull_meV_per_atom": 21, "magnetic_order": "none"}, "notes_on_the_results": {"notes": ["The undoped crystal's own electrons and holes change the coefficient by 10 μV/K or more up to 10¹⁸ per cm³ at 900 K, and the second set's often at heavier doping and lower temperature too. Those values hang on the gap, and on giving electrons and holes the same relaxation time. r²SCAN usually makes a gap too narrow. HSE06 gives these bands a gap of 1.49 eV.", "The bands have a gap of 0.84 eV, against a gap of 0.86 eV without spin–orbit coupling.", "Within 0.3 eV of their bottom, the conduction bands have minima at the zone-boundary point k = (0, 1, 0) (one valley) and at the zone-boundary point k = (0.5, 0.5, −0.5) (2 valleys, 0.02 eV higher). Here k is in the reciprocal axes of the conventional cell. Valleys with a barrier of under 15 meV between them count as one.", "The undoped values hang on the gap, and the coefficient above all on the assumption that electrons and holes have the same relaxation time. At 600 K they hold only for a perfect crystal, since a real one's defects can outnumber so few carriers. At 300 K the gap is too wide for the sums to give them.", "The remaining notes are on the crystal's structure and ground state.", "At its size, the gap in r²SCAN is typically 20 to 40% too narrow, by our tests, and can be under half the real one."]}, "run_times": {"this_property": ["r²SCAN+SOC single point with band energies, 3 runs (12 atoms, 160 k-points): from 29 s (bands at 94 k-points) to 39 s (bands at 296 k-points) on 16 vCPUs (Intel Xeon), summing to 1.8 min.", "BoltzTraP2, band interpolation and Boltzmann transport (12 atoms, 6 bands, 608 irreducible k-points): 7 s on 4 vCPUs (Intel Xeon).", "BoltzTraP2, band interpolation and search for valleys (12 atoms, 6 bands, 608 irreducible k-points): 5 s on 4 vCPUs (Intel Xeon).", "Together these used 29 vCPU-minutes."]}}